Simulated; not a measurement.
{"formula": "MnNb2O6", "space_group": "Pbcn", "property": "relaxed structure and ground state", "method": {"name": "PBE+U (U = 3.9 eV on Mn)", "program": "dft", "in_general": "The crystal is relaxed with density functional theory in a plane-wave PAW code, using PBE+U, with spin. That is PBE, a GGA functional, with Dudarev's U of 2.4 eV on V, 2.8 eV on Cr, 3.9 eV on Mn, 3.5 eV on Fe, 3.32 eV on Co, 6.2 eV on Ni, 4.38 eV on Mo and 6.2 eV on W. DFT starts from a learned potential's guess (PET-MAD or PET-OMat) where that lies near the starting structure, and from the starting structure too where the guess goes far. A few collinear magnetic orders are tried wherever a moment survives, and the relaxation keeps the starting symmetry unless such an order, or an order of the orbitals, lowers it. All this is at 0 K, for perfectly ordered crystals, without zero-point energy, spin–orbit coupling or long-range dispersion forces. Each U acts on the metal's d orbitals, made orthogonal to its neighbours' orbitals. The values are those that Wang et al. use (2021, Sci. Rep. 11, 15496), but we refitted V's, Cr's and Fe's to measured enthalpies, since theirs act on other orbitals and are too strong on these. With a U the d electrons can settle in several states, so the DFT code searches for the lowest within the cell. Where its orbitals have less symmetry than the crystal, the atoms are free to follow.", "caveats": ["The reference energies of O₂, F₂, Cl₂ and each metal with a U, and most values of U, were fitted to measured formation enthalpies, which may have included this crystal's."]}, "values": {"volume_Å3_per_atom": 12.22, "density_g_per_cm3": 5.09, "formation_energy_eV_per_atom": -2.873, "band_gap_eV": 3.01, "least_direct_gap_eV": 3.05, "magnetic_order": "antiferromagnetic", "net_spin_moment_μB_per_formula_unit": 0.0, "largest_atomic_spin_moment_μB": 4.24}, "structure": {"cell": {"a": 14.606, "b": 5.879, "c": 5.122}, "sites": [["Mn", "4c", 0, 0.1797, 0.25], ["Nb", "8d", 0.1627, 0.3193, 0.7605], ["O", "8d", 0.0823, 0.1201, 0.9022], ["O", "8d", 0.1001, 0.4018, 0.4425], ["O", "8d", 0.2448, 0.369, 0.0883]], "relaxed_in": "PBE+U (U = 3.9 eV on Mn)", "starting_structure": "a measured one from the Crystallography Open Database", "before_relaxation": {"space_group": "Pbcn", "cell": {"a": 14.424, "b": 5.761, "c": 5.084}, "sites": [["Mn", "4c", 0, 0.1903, 0.25], ["Nb", "8d", 0.1616, 0.3206, 0.7478], ["O", "8d", 0.0846, 0.1178, 0.9014], ["O", "8d", 0.0973, 0.3976, 0.4363], ["O", "8d", 0.2445, 0.3752, 0.0819]]}}, "measured": ["Measured at an unlisted temperature: a = 14.424 Å, b = 5.761 Å and c = 5.084 Å (Weitzel, Zeitschrift für Kristallographie 144, 238, 1976; COD 8103682). The relaxed volume is 4.1% larger. In the measured cell, the relaxed fractional coordinates put every atom within 0.07 Å of its measured place."], "notes_on_the_results": {"notes": ["Relaxed MnNb₂O₆: space group Pbcn, 36 atoms in the primitive cell, 12.22 Å³ per atom, 5.09 g/cm³", "Neighbours: Mn has 6 O (2 at 2.18, 2 at 2.19 and 2 at 2.27 Å) [MnO₆ octahedron, angles 78 to 107°]. Nb has 6 O (5 at 1.81 to 2.10 and 1 at 2.36 Å) [NbO₆ octahedron, uneven bonds, angles 74 to 105°]. O1 has 1 Nb at 1.81 Å and 2 Mn at 2.18 and 2.27 Å. O2 has 2 Nb at 1.93 and 2.10 Å and 1 Mn at 2.19 Å. O3 has 3 Nb (1 at 1.96, 1 at 2.08 and 1 at 2.36 Å, the nearest two 133° apart). The shortest Mn–Mn distance is 3.32 Å, Nb–Nb 3.33 Å and Mn–Nb 3.55 Å.", "Formation energy: −2.873 eV per atom, from Mn's fitted energy, bcc Nb (space group Im-3m) and O₂'s fitted energy.", "Magnetism: antiferromagnetic, with no net moment. Spins are opposed in all of the Mn–Mn pairs at 3.32 Å and in all at 4.55 Å. The spins form alternating (101) layers, 2.4 Å apart. The moments within atomic spheres, whose radii are about 0.4 of each atom's shortest bond and so grow with it, are Mn ±4.24 μB.", "This is the lowest state found from 11 collinear starts. On the structure relaxed from parallel spins, rougher runs with fewer k-points give the states these energies in meV per Mn, by the share of Mn–Mn pairs that are opposed: this order (all at 3.32 Å, all at 4.55 Å, none at 5.88 Å and none at 7.78 Å), −3.7; all at 3.32 Å, all at 4.55 Å, none at 5.88 Å and half at 7.78 Å, −3.6; all at 3.32 Å, all at 4.55 Å, none at 5.88 Å and all at 7.78 Å, −3.5; all at 3.32 Å, none at 4.55 Å, all at 5.88 Å and half at 7.78 Å, −3.1; parallel, 0. With the full k-points, and relaxed only where that promised a gain, this state lies 3.7 meV per Mn below parallel spins. This order promised next to none, so its structure is the one to which the parallel start relaxed. The list leaves out further states, from −2.7 up.", "Occupations of the d shells' natural orbitals, out of 1 for each spin, with U = 3.9 eV on Mn: Mn, majority 1.00 × 3, 0.98 × 2 and minority 0.08, 0.07, 0.02 × 3.", "Band gap (PBE+U): 3.01 eV, indirect, from the zone-boundary point k = (0.5, 0, 0.5) to the zone-boundary point k = (0.5, 0, 0). The least direct gap is 3.05 eV, at a point near k = (0.17, 0.05, 0.37). Here k is in the reciprocal axes of the conventional cell."]}, "run_times": {"this_calculation": ["The learned potential PET-OMat, first guess at the structure, which DFT may not use (36 atoms): 9 s on 4 vCPUs (AMD EPYC).", "PBE+U single point, 8 runs (36 atoms, spin-polarised): from 13 s to 44 s (both of those: 18 k-points, light settings) on 4 vCPUs, summing to 3.4 min.", "PBE+U single point, 9 runs (spin-polarised): from 20 s (72 atoms, 12 k-points, light settings) to 2.1 min (36 atoms, 100 k-points) on 16 vCPUs, summing to 7.2 min.", "PBE+U relaxation (36 atoms, 24 k-points, spin-polarised, 6 steps): 80 s on 16 vCPUs (Intel Xeon).", "PBE+U single point with band energies, 3 runs (36 atoms, 100 k-points, spin-polarised): from 49 s (bands at 48 k-points) to 97 s (bands at 16 k-points) on 16 vCPUs, summing to 4.0 min.", "Together these used 3.6 vCPU-hours."]}}